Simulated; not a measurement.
{"formula": "Ca2LaNi6Pt3", "space_group": "R-3m", "property": "magnetic ground state among collinear orders", "method": {"name": "r²SCAN", "program": "dft", "known_error": "On metals of V to Ni other than oxides and halides in our tests, it told rightly whether a magnet has a net moment or is an antiferromagnet in 82 of 96, made strong magnets' net moments 14% too large on average, and gave moments to 13 of 22 that have no magnetic order. Its competing phases and elements may have used any of our builds. Put on one zero, their energies agreed within 0.13 meV per atom in nine of ten, but about one magnetic run in fifty ended in another state."}, "notes": ["The moments are spins alone, and a site's is that within a sphere whose radius is about 0.4 of its atom's shortest bond.", "A label such as Pt1 counts that element's sites, in the structure's order.", "The values with spin–orbit coupling rest on a further run, with no atom moved and the spins started along c. All the others leave it out.", "Moments that are too large can reverse the polarisation's sign, as they do in iron.", "In our tests r²SCAN made most magnetic metals' net moments too large, a few by over half. A weak moment can be several times too large, and even a large one may not be real."], "caution": "Some of these results are doubtful; see the notes after them.", "structure": {"cell": {"a": 5.136, "c": 25.347}, "sites": [["Ca", "6c", 0, 0, 0.1417], ["La", "3a", 0, 0, 0], ["Ni", "18h", 0.1662, 0.8338, 0.2502], ["Pt", "3b", 0, 0, 0.5], ["Pt", "6c", 0, 0, 0.3322]], "relaxed_in": "r²SCAN", "starting_structure": "a calculated one from the Open Quantum Materials Database"}, "values": {"magnetic_order": "ferromagnetic", "kind_of_order_is_decided_in_this_method": true, "net_moment_μB_per_formula_unit": 2.47, "magnetisation_T": 0.15, "site_moments_μB": {"Ca": -0.04, "La": -0.04, "Ni": 0.47, "Pt1": 0.06, "Pt2": 0.11}, "spin_polarisation_at_fermi_level_percent": -41, "with_spin_orbit": {"sizes_of_spin_moments_μB": {"Ni": 0.48}, "net_spin_moment_μB_per_formula_unit": 2.53}, "without_it_on_the_same_k_points": {"sizes_of_spin_moments_μB": {"Ni": 0.49}, "net_spin_moment_μB_per_formula_unit": 2.57}, "list_of_orders": [{"order": "parallel spins", "energy_meV_per_magnetic_atom": 0}, {"order": "spins opposed in none of the Ni–Ni pairs at 2.57 Å, none at 4.21 Å and all at 4.49 Å", "energy_meV_per_magnetic_atom": 7.5}, {"order": "spins opposed in none of the Ni–Ni pairs at 2.57 Å, all at 4.21 Å and none at 4.49 Å", "energy_meV_per_magnetic_atom": 15.8}, {"order": "spins opposed in none of the Ni–Ni pairs at 2.57 Å, all at 4.21 Å and all at 4.49 Å", "energy_meV_per_magnetic_atom": 23}]}, "ground_state": {"method": "r²SCAN", "program": "dft", "energy_above_hull_meV_per_atom": 92}, "notes_on_the_results": {"notes": ["By their coarse meshes of k-points, the list's energies can be several meV off.", "The polarisation is averaged over about 0.1 eV, and is negative since it favours the minority spin.", "This is the lowest state found from 12 collinear starts. The list's distances and energies, per Ni, are from rougher runs with fewer k-points, on the structure relaxed from parallel spins. With the full k-points, and relaxed only where that promised a gain, the best other state lies 5.6 meV per Ni higher. The list leaves out further states, from +27 up."]}}